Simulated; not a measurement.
{"formula": "Mg(NO3)2·6H2O", "space_group": "P2_1/c", "property": "Bader charges", "method": {"name": "r²SCAN+rVV10, with Bader's analysis of the density", "program": "our DFT code", "known_error": "In our tests on over 100 crystals, our DFT code's and VASP's mean charges of an element differed by 0.01 e in the median, and by about 0.3 e at most, in perchlorates, where our DFT code's match a calculation with all the electrons."}, "notes": ["Sites are numbered by element in the order of the structure's list, and are given only where an element's atoms differ by 0.05 e or more.", "A Bader charge is not an oxidation state: in a salt it's usually smaller, and in an alloy it also counts how the atoms share the space.", "Our own script averages the atoms' charges, and gives any maximum of the density on a bond between two like atoms of a non-metal or metalloid to those atoms.", "The remaining notes are on the crystal's structure and ground state.", "In a crystal of molecules, the gap in r²SCAN+rVV10 was typically 35 to 45% narrower than by G₀W₀ in our tests."], "structure": {"cell": {"a": 6.206, "b": 12.315, "c": 6.333, "beta": 95.05}, "sites": [["N", "4e", 0.469, 0.2035, 0.5456], ["H", "4e", 0.0695, 0.214, 0.0021], ["H", "4e", 0.1822, 0.6924, 0.5295], ["H", "4e", 0.192, 0.0592, 0.6539], ["H", "4e", 0.1996, 0.5673, 0.1424], ["H", "4e", 0.3742, 0.5121, 0.7657], ["H", "4e", 0.3997, 0.0853, 0.1079], ["Mg", "2a", 0, 0, 0], ["O", "4e", 0.0407, 0.6631, 0.556], ["O", "4e", 0.1425, 0.5073, 0.2186], ["O", "4e", 0.2778, 0.1922, 0.5896], ["O", "4e", 0.2994, 0.0315, 0.1548], ["O", "4e", 0.4111, 0.6229, 0.9654], ["O", "4e", 0.4593, 0.7031, 0.4871]], "relaxed_in": "r²SCAN+rVV10", "starting_structure": "a calculated one from the Materials Project"}, "values": {"mean_charges_e": {"N": 0.91, "H": 0.64, "Mg": 1.79, "O": -0.94}, "charges_of_unlike_sites_e": {"O1": -1.3, "O2": -1.29, "O3": -0.57, "O4": -1.29, "O5": -0.58, "O6": -0.59}, "mean_basin_volumes_Å3": {"N": 5.5, "H": 1.9, "Mg": 4.6, "O": 16.8}}, "ground_state": {"method": "r²SCAN+rVV10", "program": "our DFT code", "energy_above_hull_meV_per_atom": 0, "magnetic_order": "none"}, "run_times": {"this_property": ["Our DFT code, r²SCAN+rVV10 single point with Bader charges (54 atoms, 84 k-points): 24 s on 16 vCPUs (AMD EPYC)."]}}